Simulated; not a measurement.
{"formula": "AgZnF4", "space_group": "P2_1/c", "property": "effective masses", "method": {"name": "r²SCAN without spin–orbit coupling or phonons, as the bare bands' conductivity masses, averaged over each edge's carriers at 300 K", "program": "The DFT code and BoltzTraP2 26.3.1", "known_error": "We have no test on magnets or on bands as narrow as its electrons' and holes', whose masses depend strongly on the functional, and whose real carriers often hop as small polarons."}, "notes": ["A carrier's mass is the harmonic mean over directions.", "The distance to the next band is the least at one k-point, among the states within 0.1 eV of the edge.", "The moments are held in their order, which a real crystal may have lost at 300 K. Another order, even of nearly the same energy, can halve or double a heavy mass.", "Values are capped at 50 mₑ. A heavier mass is only rough, and the interpolation's noise can make it far too light.", "The remaining notes are on the crystal's structure and ground state.", "r²SCAN can choose the wrong magnetic order, or give one to a crystal that really has none."], "caution": "Some of these results are doubtful; see the notes after them.", "values": {"electron_mass_mₑ": 12, "electron_masses_by_direction_mₑ": {"along b": 4.3, "at 12° from [101]": "over 50", "at 10° from [10−1]": "over 50"}, "electron_density_of_states_mass_mₑ": 21, "effective_density_of_conduction_states_at_300_K_per_cm3": 2.4e+21, "distance_to_the_next_conduction_band_of_its_spin_eV": 0.0, "hole_mass_mₑ": 6.2, "hole_masses_by_direction_mₑ": {"at 9° from [10−1]": 4.2, "along b": 7.8, "at 10° from [101]": 8.3}, "hole_density_of_states_mass_mₑ": 6.6, "effective_density_of_valence_states_at_300_K_per_cm3": 4.2e+20, "distance_to_the_next_valence_band_of_its_spin_eV": 0.02}, "structure": {"cell": {"a": 5.667, "b": 4.917, "c": 5.791, "beta": 106.8}, "sites": [["Ag", "2a", 0, 0, 0], ["Zn", "2d", 0.5, 0, 0.5], ["F", "4e", 0.1707, 0.1686, 0.4062], ["F", "4e", 0.3639, 0.6986, 0.6757]], "relaxed_in": "r²SCAN", "starting_structure": "a calculated one, made by putting other elements into a structure from the Materials Project or the Crystallography Open Database and relaxing it with the learned potential PET-OMat"}, "ground_state": {"method": "r²SCAN", "program": "dft", "energy_above_hull_meV_per_atom": 29, "magnetic_order": "antiferromagnetic"}, "notes_on_the_results": {"notes": ["Electrons: 4.32 mₑ along b, 85 at 12° from [101] and 170 at 10° from [10−1], with a harmonic mean of 12.1. Their density-of-states mass, with all bands and valleys, is 21.1 mₑ. At the edge's own wavevector, the next band of its spin lies 0.14 eV higher. Among the states within 0.1 eV of the edge, that vertical distance falls to zero.", "The gap of these bands, 0.95 eV, is well under HSE06's, 2.71, so their edges may be other states than the real ones, or have other shapes.", "The magnetic cell is twice as large as the crystal's primitive cell. That folds the bands, so the next band can be the same one, brought from another wavevector.", "The interpolation failed our checks on a uniform k-mesh of 168 points, so these masses are from one of 480, with any finer points near the band edges.", "The remaining notes are on the crystal's structure and ground state.", "Started from a learned potential's guess instead, DFT relaxes the crystal into another form, with space group P2_1/c and 12.16 Å³ per atom, which is 3 meV per atom lower.", "Without a U, the gap in r²SCAN of a compound with moments on an open d shell can be several times too narrow."]}, "run_times": {"this_property": ["r²SCAN single point with band energies, 24 runs (24 atoms, 128 k-points, spin-polarised): from 22 s (bands at 1 k-point) to 2.1 min (bands at 289 k-points) on 16 vCPUs (AMD EPYC), summing to 33 min.", "BoltzTraP2, band interpolation and Boltzmann transport (24 atoms, 16 bands, 703 irreducible k-points): 47 s on 4 vCPUs (AMD EPYC).", "BoltzTraP2, band interpolation and Boltzmann transport (24 atoms, 16 bands, 2,346 irreducible k-points): 2.7 min on 32 vCPUs (Intel Xeon).", "Together these used 10 vCPU-hours."]}}